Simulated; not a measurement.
{"formula": "Sr8Ir2In", "space_group": "C2/m", "property": "magnetic moments under pressure", "method": {"name": "r²SCAN, from cells of slightly less and more volume with the shape and atoms relaxed, at 0 K", "program": "dft", "known_error": "In our tests of r²SCAN on three strongly magnetic metals, the net moment's fall with pressure was within 12% of the measured one in two of them, but three times too small in YFe₂, and in 29 crystals whose d ln m/d ln V was 1 or more, another meta-GGA found no magnetic order in half, and typically differed by a factor of two in the rest."}, "notes": ["The values leave out spin–orbit coupling."], "caution": "Some of these results are doubtful; see the notes after them.", "structure": {"cell": {"a": 9.65, "b": 14.065, "c": 6.038, "beta": 102.47}, "sites": [["Sr", "4g", 0, 0.2483, 0], ["Sr", "4i", 0.3818, 0, 0.2148], ["Sr", "8j", 0.1925, 0.1366, 0.5792], ["Ir", "4h", 0, 0.3152, 0.5], ["In", "2a", 0, 0, 0]], "relaxed_in": "r²SCAN", "starting_structure": "a calculated one from the Alexandria database"}, "values": {"log_moment_slope_with_log_volume": -0.07, "hydrostatic_bulk_modulus_GPa": 25.7}, "ground_state": {"method": "r²SCAN", "program": "dft", "energy_above_hull_meV_per_atom": 84, "magnetic_order": "ferromagnetic", "kind_of_order_is_decided_in_this_method": false}, "notes_on_the_results": {"notes": ["With 2% less and more volume (steps of 0.02 in ln V), and the shape and atoms relaxed, in the same magnetic order, the pressure changes by +0.53 and −0.49 GPa, which is a bulk modulus of 25.7 GPa. Each 1% of volume changes a by 0.29%, b by 0.27% and c by 0.42%, and the angles too.", "The integral of the spin density's size, which is 0.08 μB per atom, changes by 0.00% when squeezed and by −0.29% when stretched, so d ln m/d ln V is −0.07. The net moment changes by +0.020 and −0.024 μB per formula unit.", "In this method a strain lowers the structure's energy, so it is mechanically unstable, and these results are for it with its symmetry kept.", "The remaining notes are on the crystal's structure and ground state.", "The magnetic order is undecided, since no order with opposed spins was tried. DFT often gives a metal weak moments that the real one lacks, so this one's may not be real."]}, "run_times": {"this_property": ["r²SCAN relaxation in a fixed cell, 7 runs (11 atoms, 240 k-points, spin-polarised): from 89 s to 4.0 min (both of those: 3 steps) on 16 vCPUs, summing to 19 min."]}}